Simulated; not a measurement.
{"formula": "BaIr3Zn2", "space_group": "P6/mmm", "property": "Mössbauer parameters", "of": {"nucleus": "193Ir"}, "method": {"name": "r²SCAN", "program": "dft", "known_error": "These runs use the DFT code's usual PAW data, as the ground state did."}, "notes": ["The hyperfine field rests on the calculated magnetic order, leaves out its orbital and dipolar parts, which can be as large, and isn't given as a value. It has hardly been tested at this nucleus, and may be several times off.", "Spin–orbit coupling is left out, which can move the gradients at and beside Ir. In our tests it moved some heavy elements' by next to nothing, and Bi's in Bi₂Se₃ by over half.", "The gradients are those of the magnetic state, whose order, uneven filling of the orbitals or slight distortion can give a site a gradient or an asymmetry that the structure's symmetry forbids.", "The line was fitted to shifts from −2.26 to +0.26 mm/s, so one outside that range may be further off."], "caution": "The crystal's structure or ground state is in some doubt; see the notes after the results.", "values": {"sites": {"Ir": {"isomer_shift_mm_per_s": 0.38, "quadrupole_splitting_mm_per_s": -3.74, "Vzz_1e21_V_per_m2": -24.0, "asymmetry": 0.24, "Vzz_axis": "at right angles to c", "contact_hyperfine_field_T": null}}}, "structure": {"cell": {"a": 5.549, "c": 4.071}, "sites": [["Ba", "1a", 0, 0, 0], ["Ir", "3g", 0.5, 0, 0.5], ["Zn", "2c", "1/3", "2/3", 0]], "relaxed_in": "r²SCAN", "starting_structure": "a calculated one from the Alexandria database"}, "ground_state": {"method": "r²SCAN", "program": "dft", "energy_above_hull_meV_per_atom": 86, "magnetic_order": "ferromagnetic"}, "notes_on_the_results": {"notes": ["The parameters are for atoms at rest. Velocities are for the γ ray of 73 keV. The splitting has the sign of eQVzz, for the ground level's tabulated quadrupole moment Q of +751 mb (Stone, IAEA, INDC(NDS)-0833, 2021).", "At Ir the calculation gives a contact hyperfine field of −14.3 T, counted as positive along the crystal's net spin moment.", "By Löwdin's projections in the DFT code, Ir's d orbitals hold 8.23 electrons, and dxy + dx²−y² − (dxz + dyz)/2 − dz² is +0.34, with z along the axis of Vzz. These counts move charge from anions to cations, so they compare only between sites with like neighbours, and to about 0.03 electron. A positive imbalance makes Vzz more positive, but uneven p orbitals, which aren't counted, often outweigh it.", "The isomer shift is against Ir metal, from the density at the nucleus by a straight line that is fitted to the measured shifts of 7 sites. So few sites make the known error itself unsure, and five of them are complex ions, which we calculated in salts of our own choice.", "The remaining notes are on the crystal's structure and ground state.", "DFT often gives a metal weak moments that the real one lacks, so this one's may not be real.", "The moments vanish in a run with spin–orbit coupling, so the magnetic order that is given may exist only without it."]}, "run_times": {"this_property": ["r²SCAN single point with electric field gradients (6 atoms, 4,500 k-points, spin-polarised): 2.5 min on 4 vCPUs (Intel Xeon).", "r²SCAN single point with electric field gradients on a coarser k-mesh as a check (6 atoms, 2,304 k-points, spin-polarised): 2.3 min on 4 vCPUs (Intel Xeon).", "r²SCAN single point (6 atoms, 972 k-points, spin-polarised): 56 s on 4 vCPUs (AMD EPYC).", "Together these used 23 vCPU-minutes."]}}